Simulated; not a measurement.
{"film": "amorphous In–Ga–Zn oxide (In:Ga:Zn = 2:1:2)", "defect": "one F in place of an O", "series": "F atoms in place of O in amorphous In–Ga–Zn oxide (In:Ga:Zn = 2:1:2), from site to site", "method": "Plane-wave PAW DFT in our DFT code, at the one k-point (¼, ¼, ¼) and at the film's own fixed lattice. r²SCAN found the structures, with the middle of a smooth cutoff at 330 eV in the searches and then at 540 eV. HSE06, DD-PBE0 and HISS are single points at those structures, at 510 eV. DD-PBE0 has 1/ε∞ = 0.265 of exact exchange, by the film's calculated ε∞, and HISS is a double range-separated hybrid. An even number of electrons was relaxed without spin, and then tested for a lower magnetic state in r²SCAN, but not in the hybrids. \"HSE06, relaxed\" is no single point, but has each structure converged again in HSE06. At each charge DFT relaxed starting structures about the site. Where a first round of those gave a form of the wanted sort, with an even number of electrons, a learned potential proposed more. The lowest form of that sort was taken, which needn't be the lowest in the cell. Where hops were searched, it then settled, step by step, into any lower minimum that it reaches with its charge kept, either over less than 0.2 eV or, if that minimum is no hop away, by a way no higher than its lowest hop. The film wasn't annealed about it. At +1 it's the ion F⁻ at the chosen O's site, or within 2.5 Å of it. At −1, r²SCAN searched for a form that traps two further electrons on metals, of which one lies within 4.2 Å of that site or of the ion. Where there is none, or the level (+1/−1) lies over the conduction edge, it's a shallow donor as far as this search shows, and any such trap is at most metastable. Its starts had the ion at or beside its site, so that form and level are for an ion that has had no time to diffuse away. Parting into a neutral vacancy and a distant ion is often lower, and is estimated apart, where both were calculated. That adds the vacancy's formation energy to that of the added ion that is its cell's lowest in r²SCAN, with no interaction or barrier. Charge 0 wasn't searched, since all three traps of one electron that we tested gave it to the band in a larger cell. A formation energy has the Fermi level at the same method's conduction edge, counts F from ½F₂ and O from ½O₂ at rest, and has Kumagai and Oba's correction for a charge's images. A level (q/q′) is the Fermi level at which those charges' lowest forms tie. Unless they say otherwise, levels are counted from the same method's conduction edge in the perfect cell, with its atoms at rest, so a positive one is in the band. The valence edge is that cell's highest filled level, and a level under it means that the holes would rather be in the band. Two charges' forms may lie at different places, and what is calculated from both then includes the energy of that move. The edges are from a 2×2×2 mesh through Γ. Electrons that spread over more than a quarter of the atoms are the band's, and give no value. Atoms' charges and spins, lengths and harmonic wavenumbers are r²SCAN's, the last with all but the defect's own atoms held. A free energy adds the ideal gases, those atoms' modes and an O₂'s spin states, less the chosen O's three modes for each O of the film that those atoms include or replace, and no other change in the film's vibrations or edges. To see whether the glass itself had relaxed, each of r²SCAN's forms was undone and relaxed, which can miss a gain. A form one hop away wasn't, and may include one. It's the end of a hop that was recorded, and others may end lower. In, Ga and Zn count as bonded to O, F or N within 2.65, 2.35 and 2.5 Å, and to Cl within 0.35 more. Two anions are bonded within 2.1 Å, or 2.3 with Cl. A metal's count of O leaves out an added O₂. Its bond to O is broken or made if it passes that length by 0.15 Å on both sides. Coordinates are in Å from the middle of the defect's anions, or from the O that has most of a lone hole, as are a form's distances to the chosen site and to other forms. The film's change leaves out any atom that is added or taken out, with its bonds.", "film's_making": "The film is modelled by 7 cubic, periodic and stoichiometric cells of 161 atoms, with no surface and no hydrogen of their own. A learned potential cooled each from a melt, at 10 K/ps from 1,900 to 700 K, at no pressure. 1 more of this film's cells was dropped for beginning to crystallise. r²SCAN relaxed the cells to zero pressure, though a cube keeps a shear stress of about 1 GPa, and aged them: it put a vacancy (neutral, and +2) or a proton at each O, or a hydride beside each metal atom, relaxed, undid that and relaxed again, and kept any form that was over 0.04 eV lower with no O–O or metal–metal bond. A wider search can still find lower ones. A sputtered or ALD film isn't made so, and its structure may differ.", "known_errors": "At 30 sites of ten such defects in three compositions, r²SCAN's search was repeated with up to twice the starts and other random shakes. Of their 55 forms, 51 kept their energy within 0.05 eV. The other four differed by 0.3 to 0.5 eV (20 to 35% of r²SCAN's mean gap), two each way, so a search can miss a lower form. The two that fell were among the five traps beside F or Cl, so the level (+1/−1) may well be too high, there by 0.15 eV. In cells four times as large, relaxed again in r²SCAN at the lower cutoff and with no new search, 55 formation energies moved by 0.13 eV, and 39 levels by 0.12 (root mean squares; both about 9% of that gap). Those of charged added O, of two holes and of two trapped electrons moved by up to 0.5. At the same structures, 16 r²SCAN levels differed in VASP by 0.04 eV, and 47 formation energies by 0.08 (root mean squares; 3 and 6% of that gap). From each method's conduction edge, 27 two-electron levels of added O, and of N, F or Cl in an O's place, lay on average 0.60 eV higher in r²SCAN than in the RPA with G₀W₀'s edge, and 0.42 higher in HSE06 (20 and 14% of G₀W₀'s gap). DD-PBE0's and HISS's differed from the RPA's by 2 and 4% of it (root mean squares).", "lab_check": "No energy or level of this defect in an amorphous film was compared with a measurement, so those and their trends with composition are unchecked. In crystals, the enthalpies of making ZnF₂ and GaF₃ from their metals' oxides and F₂, with O₂ given off, were compared with measured ones, at 298 K and with r²SCAN's harmonic modes. HSE06's were 2.5% off (0.05 eV for each F; a root mean square), within our bar of 0.2 eV, r²SCAN's and DD-PBE0's 3%, and HISS's 6%. In crystalline In₂O₃ and ZnO, r²SCAN's search found no form that traps further electrons. That agrees with measured films of In₂O₃ and (Mg,Zn)O, in which F is a shallow donor, though most of their F gives no carrier. HSE06's gap of amorphous InGaZnO₄ is 21% under measured ones, and DD-PBE0's and HISS's are 8 to 9% over.", "cell": {"atoms": "In28 Ga14 Zn28 O91", "side_Å": 12.82, "film's_density_g/cm³": 6.03}, "site": "cell 6, site 117 (In2Zn), an O that was chosen at random, apart from its cell's others", "that_O_in_the_perfect_film": {"its_metals_(and_how_many_O_each_has)": "Zn at 1.97 Å (4 O), In at 2.04 Å (6 O), In at 2.09 Å (5 O)", "Bader_charge_e": -1.29, "electron's_potential_energy_over_the_mean_at_O_eV": 0.73, "atoms_within_3.5_Å_of_it_xyz": "O 0.00 0.00 0.00; Zn 1.71 0.54 0.82; In 0.43 -0.89 -1.78; In -0.99 1.57 0.95; Zn -1.34 -2.35 0.42; O 0.71 1.57 2.21; O -0.38 -1.86 2.10; O 1.33 1.04 -2.42; O -2.37 0.31 1.94; O 2.51 -1.20 1.41; O -0.43 -2.83 -1.25; O -0.71 3.03 -0.45; O 2.29 -1.92 -1.24; O -1.61 -0.93 -2.71; O 2.94 1.71 -0.17"}, "cell's_gap_eV": {"r²SCAN": 1.3, "HSE06": 2.38, "DD-PBE0": 3.22, "HISS": 3.32, "HSE06, relaxed": 2.44}, "calculated_static_permittivity_in_the_correction": 13.2, "charges": [{"charge": "+1", "starting_structures": "23", "it_is": "a fluoride ion", "its_anions": [{"atom": "F", "its_metals_(and_how_many_O_each_has)": "Zn at 2.12 Å (3 O), In at 2.13 Å (5 O), In at 2.20 Å (4 O)", "Bader_charge_e": -0.79}], "from_the_chosen_site_Å": 0.13, "film's_change": {"furthest_move": "Zn by 0.27 Å"}, "atoms_within_3.5_Å_xyz": "F 0.00 0.00 0.00; Zn 1.80 0.56 0.98; In 0.37 -1.03 -1.83; In -1.10 1.58 1.08; O 0.64 1.51 2.22; O -0.45 -1.89 2.01; O 1.18 0.92 -2.37; Zn -1.49 -2.55 0.45; O -0.89 2.82 -0.48; O 2.39 -1.25 1.42; O -2.40 0.19 1.89; O -0.51 -2.90 -1.20; O 2.22 -1.93 -1.25; O -1.66 -0.99 -2.66; O 2.85 1.68 -0.17", "its_own_atoms'_wavenumbers_cm⁻¹": [424, 240, 206], "formation_energy_eV": {"r²SCAN": -1.63, "HSE06": -1.44, "DD-PBE0": -1.09, "HISS": -1.15, "HSE06, relaxed": -1.4}, "of_which_the_images'_correction_in_r²SCAN_eV": 0.12, "to_add_for_a_free_energy_eV": {"against": "1 bar of F₂ and 0.2 bar of O₂", "100 °C": -0.06, "400 °C": -0.11}}, {"charge": "−1", "starting_structures": "39, of which 29 shared their charge with a band, or had no bond to hold it", "it_is": "a fluoride ion, with two electrons trapped near it", "its_anions": [{"atom": "F", "its_metals_(and_how_many_O_each_has)": "Zn at 2.11 Å (3 O), In at 2.13 Å (5 O), In at 2.31 Å (4 O)", "Bader_charge_e": -0.8}], "trapped_electrons": {"of_the_highest_filled_level": "Ga with 3 O has 24% (and gains 0.79 e), In with 4 O has 9% (and gains 0.20 e)", "closest_of_those_metals": "Ga–In at 3.01 Å, against 3.38 in the perfect film"}, "from_the_chosen_site_Å": 0.12, "film's_change": {"furthest_move": "O by 2.03 Å", "move_over_0.5_Å": "2 O", "bonds_broken": "1 Ga–O", "bonds_made": "1 In–O"}, "atoms_within_3.5_Å_xyz": "F 0.00 0.00 0.00; Zn 1.79 0.68 0.88; In 0.33 -0.96 -1.87; In -1.21 1.51 1.25; O -0.55 -1.78 2.11; O 0.82 2.01 1.82; O 1.17 0.99 -2.41; Zn -1.53 -2.41 0.51; O -1.10 2.66 -0.47; O 2.36 -1.14 1.38; O -0.55 -2.82 -1.19; O 2.19 -1.88 -1.27; O -1.68 -0.94 -2.73; O 2.87 1.75 -0.29; In 0.08 2.76 -2.07; Ga 1.17 -2.42 2.18", "its_own_atoms'_wavenumbers_cm⁻¹": [388, 237, 204], "trapped_electrons'_Kohn–Sham_level_from_the_conduction_edge_eV": {"r²SCAN": -0.01, "HSE06": -0.49, "DD-PBE0": -1.23, "HISS": -0.9, "HSE06, relaxed": -0.68}, "formation_energy_eV": {"r²SCAN": 1.62, "HSE06": 1.49, "DD-PBE0": 1.15, "HISS": 1.38, "HSE06, relaxed": 1.45}, "of_which_the_images'_correction_in_r²SCAN_eV": 0.08, "to_add_for_a_free_energy_eV": {"against": "1 bar of F₂ and 0.2 bar of O₂", "100 °C": -0.06}}], "between_the_charges'_forms_in_r²SCAN_Å": {"+1 and −1": 0.1}, "levels_from_the_conduction_edge_eV": {"(+1/−1)": {"r²SCAN": 1.62, "HSE06": 1.47, "DD-PBE0": 1.12, "HISS": 1.26, "HSE06, relaxed": 1.43}}, "stablest_of_these_charges_at_the_conduction_edge,_before_any_hop": {"r²SCAN": "+1", "HSE06": "+1", "DD-PBE0": "+1", "HISS": "+1", "HSE06, relaxed": "+1"}, "those_methods_agree_on_it": true, "formation_energy_of_this_site's_bare_vacancy,_before_any_settling_elsewhere,_by_charge_eV": {"+2": {"r²SCAN": 3.41, "HSE06": 3.64, "DD-PBE0": 4.4, "HISS": 4.73, "HSE06, relaxed": 3.68}, "0": {"r²SCAN": 3.47, "HSE06": 3.32, "DD-PBE0": 3.38, "HISS": 3.86, "HSE06, relaxed": 3.32}}, "energy_of_filling_it_from_½F₂,_with_electrons_at_the_conduction_edge_eV": {"from charge 0 to +1": {"r²SCAN": -5.09, "HSE06": -4.77, "DD-PBE0": -4.47, "HISS": -5.01, "HSE06, relaxed": -4.72}, "from charge +2 to +1": {"r²SCAN": -5.03, "HSE06": -5.08, "DD-PBE0": -5.49, "HISS": -5.88, "HSE06, relaxed": -5.09}}, "if_it_parts_into_that_vacancy_and_a_distant_ion": {"added_ions_compared_in_this_cell": 2, "formation_energy_of_the_lowest_at_−1_eV": {"r²SCAN": -3.02, "HSE06": -2.92, "DD-PBE0": -3.3, "HISS": -3.46, "HSE06, relaxed": -2.95}, "its_sum_with_the_neutral_vacancy's_eV": {"r²SCAN": 0.45, "HSE06": 0.4, "DD-PBE0": 0.08, "HISS": 0.4, "HSE06, relaxed": 0.37}, "that_sum_over_the_searched_form_at_−1_eV": {"r²SCAN": -1.17, "HSE06": -1.09, "DD-PBE0": -1.07, "HISS": -0.97, "HSE06, relaxed": -1.09}, "level_(+1/−1)_with_that_sum,_from_the_conduction_edge_eV": {"r²SCAN": 1.04, "HSE06": 0.92, "DD-PBE0": 0.59, "HISS": 0.78, "HSE06, relaxed": 0.88}}, "notes": ["At charge −1, in r²SCAN, the highest filled level lies over the conduction edge or within 0.3 eV of it, so in a larger cell the band may take its electrons.", "In r²SCAN, HSE06, DD-PBE0, HISS and relaxed HSE06 it's a shallow donor here, unless the ion can leave its site behind, and this form at −1 is at most metastable."], "note_on_the_runs": "A run of rough relaxations has up to four, with the time of all and the steps of the longest.", "run_times": ["rough r²SCAN relaxations of a search, in our DFT code, 27 runs (161 atoms): 76 to 3,776 s each on 4 vCPUs (AMD EPYC, Intel Xeon).", "relaxations with a learned potential, and not DFT (161 atoms): 5 s on one shared H100.", "r²SCAN relaxation and single point, in our DFT code, 2 runs (161 atoms): 244 to 331 s each on 8 vCPUs (AMD EPYC, Intel Xeon).", "single points in HSE06, DD-PBE0, HISS, with the search for lower states, in our DFT code, 2 runs (161 atoms): 41 to 69 s each on one H100.", "HSE06 relaxation and single point, in our DFT code, 2 runs (161 atoms): 26 to 27 s each on one H100.", "r²SCAN force constants by finite differences, in our DFT code, 3 runs (161 atoms): 170 to 249 s each on 8 vCPUs (AMD EPYC).", "the molecule F₂ in each method, with its modes, in our DFT code (2 atoms): 199 s on 8 vCPUs (AMD EPYC).", "the molecule O₂ in each method, in our DFT code (2 atoms): 48 s on one H200.", "rough r²SCAN relaxations of a search, in our DFT code (161 atoms): 39 s on 8 vCPUs (AMD EPYC).", "r²SCAN relaxation and single point, in our DFT code (161 atoms): 12 s on one H200.", "single points in HSE06, DD-PBE0, HISS, with the search for lower states, in our DFT code (161 atoms): 44 s on one H200.", "HSE06 relaxation and single point, in our DFT code (161 atoms): 20 s on one H200.", "single points in r²SCAN, HSE06, DD-PBE0, HISS, with the search for lower states, in our DFT code (161 atoms): 153 s on one H200.", "single points in HSE06, with the search for lower states, in our DFT code (161 atoms): 38 s on one H200."]}